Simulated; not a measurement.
{"material": "Pm-3m Sr₃SnO(110) on P-6m2 TaN(11-20)", "family": "joints between two conductors", "design": {"substrate": "TaN P-6m2", "film": "Sr3SnO", "fit": 1}, "method": "One abrupt interface between two stoichiometric slabs in vacuum, at 0 K, with the film strained to the substrate. Indices are on the axes of each space group's standard setting. Each crystal was relaxed beforehand in r²SCAN+rVV10 in VASP. The learned potential PET-MAD ranked its faces and endings, and with D3 chose the arrangement, and but for magnetic metals and some other magnets set the film's thinning and inner displacements and each slab's far face, which DFT holds as they are. r²SCAN+rVV10 in our DFT code (PAW, 480 eV, dipole correction) relaxed up to 6 Å on each side of the interface, and the same atoms of each slab alone, for up to three pairs of endings. The values are those of the pair with the highest work of separation less the cost of its two cuts, which is the potential's less what the bare slabs gain in DFT.", "check_against_measurements": {"summary": "The works were compared with published values for 30 pairs. The 6 pairs of solid elements, whose values rest on estimated surface energies, were 0.27 J/m² off (root mean square), but the 24 of a metal on a carbide, nitride or boride, mostly measured as liquid drops and then raised by 28% (the median by which the solid metals' calculated surface energies exceed their liquids' measured surface tensions), were 1.3 J/m² too high on average, and their differences hardly beat predicting none (1.15 against 1.26 J/m²). The work functions of 41 faces, nearly all of elements, were 0.31 eV off, and 0.11 eV too low on average. Works between other compounds, and the distance, are unchecked. About a fifth of the library was added after this comparison: most of its magnets, ordered alloys and semimetals, every crystal of over 24 atoms, and those with Pr, Nd or a noble gas.", "properties": {"work of separation": {"bar": "missed, with an error in a change of 1.18 J/m², against a bar of 0.45 and 1.44 for predicting no change", "least_change_taken_as_resolved": "1.45 J/m²"}, "contact potential": {"bar": "missed, with an error in a change of 0.41 eV, against a bar of 0.30 and 0.82 for predicting no change", "least_change_taken_as_resolved": "0.45 eV"}}}, "warnings": ["Nothing tests how far the two crystals would react in time, or whether this interface could be grown. Other faces, endings or oxygen contents can give very different values."], "caution": "Some of these results are doubtful; see the notes after them.", "substrate": {"formula": "TaN", "space_group": "P-6m2", "lattice_lengths_A": [2.931, 2.931, 2.881], "face": "(11-20)", "cells_in_the_ending": 1, "outer_planes_before_relaxing": "TaN, TaN at 1.5 Å, TaN at 2.9 Å", "on_the_relaxed_bare_face": "each element's outermost atom lies at a depth of 0.0 Å for Ta and 0.1 Å for N", "bare_work_function_eV": 4.68}, "film": {"formula": "Sr3SnO", "space_group": "Pm-3m", "lattice_lengths_A": [5.131, 5.131, 5.131], "face": "(110)", "cells_in_the_ending": 1, "outer_planes_before_relaxing": "Sr, SrSnO at 1.8 Å (the cut goes through a plane of Sr₂, and leaves it partly filled, with Sr)", "on_the_relaxed_bare_face": "each element's outermost atom lies at a depth of 0.0 Å for Sr, 1.4 Å for O and 1.6 Å for Sn", "note": "The lattice lengths are the unstrained crystal's, and the bare levels the strained film's.", "bare_work_function_eV": 1.89}, "fit": "2 cells of Sr₃SnO(110) on 5 of TaN(11-20), with [001] along [1-100], in 73.1 Å² and 120 atoms; the film is strained by −0.8% and −1.1% in the plane and +0.5% along its normal", "values": {"work_of_separation_J_per_m2": 1.68, "shortest_distance_across_A": 2.45, "contact_potential_eV": -2.79}, "standard_errors": {"contact_potential_eV": 0.07}, "definitions": {"work_of_separation_J_per_m2": "The energy to part the interface into two relaxed slabs, with the film still strained.", "shortest_distance_across_A": "The shortest distance between an atom of the substrate and one of the film.", "contact_potential_eV": "The film's work function less the substrate's, on the bare faces that join.", "standard_errors": "Rough allowances for tied endings, a field in a slab, charge in r²SCAN's bands or a semimetal's gap on the k-mesh. They aren't statistical, and leave out the method's own error."}, "search": ["the learned potential PET-MAD, with D3's dispersion, relaxed 32 placings, and has a work of separation of 2.04 J/m² for this one", "TaN ends, before relaxing and in one cell of its face, in TaN, TaN at 1.5 Å, TaN at 2.9 Å", "Sr₃SnO ends, before relaxing and in one cell of its face, in Sr, SrSnO at 1.8 Å (the cut goes through a plane of Sr₂, and leaves it partly filled, with Sr)"], "other_endings": [], "bonding": "shortest distance across 2.45 Å (Sr–N, the film's atom first); contacts within 1.17 times their covalent radii and 0.7 Å of both atoms' shortest: Sr–N 5.5 per nm² at 2.45–3.11 Å, Sn–Ta 4.1 per nm² at 3.10–3.57 Å, Sr–Ta 4.1 per nm² at 3.38–3.67 Å", "structure": {"cell_A": [[0.0, 5.076, 0.0], [-14.404, 0.0, 0.0], [0.0, 0.0, 40.32]], "symbols": "Ta N Ta N Ta N Ta N Ta N Ta N Ta N Ta N Ta N Ta N Ta N Ta N Ta N Ta N Ta N Ta N Ta N Ta N Ta N Ta N Ta N Ta N Ta N Ta N Ta N Ta N Ta N Ta N Ta N Ta N Ta N Ta N Ta N Ta N Ta N Ta N Ta N Ta N Ta N Ta N Sr Sr Sn O Sr Sr Sr Sn O Sr Sr Sr Sn O Sr Sr Sr Sn O Sr Sr Sr Sn O Sr Sr Sr Sn O Sr Sr Sr Sn O Sr Sr Sr Sn O Sr", "substrate_atoms": 80, "positions_from_the_learned_potential_A": [[-11.52, 2.41, 7.23], [-10.08, 0.94, 7.27], [-11.52, 0.01, 8.55], [-10.08, 3.38, 8.58], [-11.52, 2.54, 10.07], [-10.08, 0.84, 10.09], [-11.52, 0.0, 11.52], [-10.08, 3.39, 11.53], [-11.52, 2.54, 12.99], [-10.08, 0.85, 12.99], [-11.52, 5.07, 14.43], [-10.08, 3.38, 14.42], [-11.51, 2.55, 15.92], [-10.08, 0.82, 15.96], [-11.51, 4.99, 17.32], [-10.11, 3.44, 17.23], [-8.64, 2.41, 7.23], [-7.2, 0.94, 7.27], [-8.64, 0.01, 8.55], [-7.2, 3.38, 8.58], [-8.64, 2.54, 10.07], [-7.2, 0.84, 10.09], [-8.64, 0.0, 11.52], [-7.2, 3.39, 11.53], [-8.64, 2.54, 13.0], [-7.2, 0.85, 13.0], [-8.64, 5.07, 14.46], [-7.21, 3.38, 14.44], [-8.65, 2.53, 15.98], [-7.23, 0.83, 15.96], [-8.66, 4.94, 17.41], [-7.21, 3.48, 17.24], [-5.76, 2.41, 7.23], [-4.32, 0.94, 7.27], [-5.76, 0.01, 8.55], [-4.32, 3.38, 8.58], [-5.76, 2.54, 10.07], [-4.32, 0.84, 10.09], [-5.76, 0.0, 11.52], [-4.32, 3.39, 11.53], [-5.76, 2.54, 13.0], [-4.32, 0.86, 13.0], [-5.76, 0.0, 14.44], [-4.32, 3.39, 14.43], [-5.77, 2.54, 15.95], [-4.3, 0.84, 15.96], [-5.79, 4.99, 17.26], [-4.32, 3.5, 17.2], [-2.88, 2.41, 7.23], [-1.44, 0.94, 7.27], [-2.88, 0.01, 8.55], [-1.44, 3.38, 8.58], [-2.88, 2.54, 10.07], [-1.44, 0.84, 10.09], [-2.88, 0.0, 11.52], [-1.44, 3.39, 11.53], [-2.88, 2.54, 13.0], [-1.44, 0.86, 13.0], [-2.88, 0.01, 14.47], [-1.45, 3.38, 14.43], [-2.87, 2.55, 15.98], [-1.46, 0.85, 15.97], [-2.87, 4.97, 17.44], [-1.44, 3.48, 17.23], [-14.4, 2.41, 7.23], [-12.96, 0.94, 7.27], [-14.4, 0.01, 8.55], [-12.96, 3.38, 8.58], [-14.4, 2.54, 10.07], [-12.96, 0.84, 10.09], [-14.4, 0.0, 11.52], [-12.96, 3.39, 11.53], [-0.0, 2.54, 13.0], [-12.97, 0.86, 12.99], [-14.4, 5.07, 14.44], [-12.97, 3.38, 14.42], [-0.0, 2.54, 15.95], [-12.94, 0.83, 15.91], [-14.39, 4.97, 17.26], [-12.95, 3.49, 17.18], [-0.92, 2.58, 33.09], [-3.3, 0.04, 31.79], [-14.05, 0.04, 31.54], [-2.92, 2.58, 31.68], [-12.25, 2.58, 30.04], [-1.48, 2.58, 29.67], [-13.91, 0.04, 28.0], [-3.2, 0.04, 28.01], [-13.95, 2.57, 28.0], [-1.34, 2.58, 26.19], [-12.15, 2.58, 26.19], [-3.13, 0.04, 24.34], [-13.99, 0.04, 24.35], [-3.16, 2.57, 24.37], [-12.36, 2.57, 22.73], [-1.51, 2.57, 22.35], [-14.26, 0.05, 20.58], [-3.21, 0.02, 20.62], [-13.92, 2.57, 20.97], [-12.19, 2.5, 19.28], [-8.12, 2.58, 33.09], [-10.5, 0.04, 31.79], [-6.85, 0.04, 31.54], [-10.12, 2.58, 31.68], [-5.05, 2.58, 30.04], [-8.69, 2.58, 29.67], [-6.71, 0.04, 28.0], [-10.4, 0.04, 28.01], [-6.75, 2.57, 28.0], [-8.55, 2.58, 26.19], [-4.94, 2.58, 26.19], [-10.31, 0.04, 24.41], [-6.85, 0.04, 24.37], [-10.38, 2.58, 24.32], [-5.15, 2.57, 22.75], [-8.71, 2.58, 22.24], [-6.89, 0.03, 20.62], [-10.22, 0.1, 20.1], [-6.68, 2.56, 20.98], [-4.84, 2.47, 19.33]], "relaxed_positions_A": [[-11.52, 2.41, 7.23], [-10.08, 0.94, 7.27], [-11.52, 0.01, 8.55], [-10.08, 3.38, 8.58], [-11.52, 2.54, 10.07], [-10.08, 0.84, 10.09], [-11.52, 0.0, 11.52], [-10.08, 3.39, 11.53], [-11.52, 2.54, 13.0], [-10.08, 0.85, 12.99], [-11.52, 5.09, 14.45], [-10.07, 3.38, 14.46], [-11.52, 2.55, 15.94], [-10.07, 0.86, 15.96], [-11.55, 5.03, 17.34], [-10.11, 3.46, 17.28], [-8.64, 2.41, 7.23], [-7.2, 0.94, 7.27], [-8.64, 0.01, 8.55], [-7.2, 3.38, 8.58], [-8.64, 2.54, 10.07], [-7.2, 0.84, 10.09], [-8.64, 0.0, 11.52], [-7.2, 3.39, 11.53], [-8.64, 2.54, 13.01], [-7.2, 0.85, 12.99], [-8.64, 5.08, 14.48], [-7.21, 3.37, 14.46], [-8.65, 2.55, 15.98], [-7.22, 0.85, 15.95], [-8.61, 4.97, 17.42], [-7.18, 3.48, 17.27], [-5.76, 2.41, 7.23], [-4.32, 0.94, 7.27], [-5.76, 0.01, 8.55], [-4.32, 3.38, 8.58], [-5.76, 2.54, 10.07], [-4.32, 0.84, 10.09], [-5.76, 0.0, 11.52], [-4.32, 3.39, 11.53], [-5.76, 2.54, 13.0], [-4.32, 0.85, 12.99], [-5.76, 0.0, 14.45], [-4.32, 3.38, 14.45], [-5.76, 2.54, 15.95], [-4.3, 0.87, 15.93], [-5.78, 5.0, 17.27], [-4.3, 3.51, 17.22], [-2.88, 2.41, 7.23], [-1.44, 0.94, 7.27], [-2.88, 0.01, 8.55], [-1.44, 3.38, 8.58], [-2.88, 2.54, 10.07], [-1.44, 0.84, 10.09], [-2.88, 0.0, 11.52], [-1.44, 3.39, 11.53], [-2.88, 2.54, 13.01], [-1.44, 0.85, 12.99], [-2.88, 0.01, 14.47], [-1.44, 3.38, 14.46], [-2.88, 2.55, 15.98], [-1.45, 0.87, 15.95], [-2.84, 5.0, 17.45], [-1.43, 3.5, 17.24], [-14.4, 2.41, 7.23], [-12.96, 0.94, 7.27], [-14.4, 0.01, 8.55], [-12.96, 3.38, 8.58], [-14.4, 2.54, 10.07], [-12.96, 0.84, 10.09], [-14.4, 0.0, 11.52], [-12.96, 3.39, 11.53], [-0.0, 2.54, 13.0], [-12.96, 0.85, 12.98], [-14.4, 5.07, 14.44], [-12.96, 3.38, 14.44], [0.01, 2.54, 15.95], [-12.95, 0.86, 15.89], [-14.4, 4.98, 17.26], [-12.97, 3.5, 17.22], [-0.94, 2.63, 33.07], [-3.32, 0.09, 31.77], [-14.07, 0.09, 31.52], [-2.94, 2.63, 31.66], [-12.27, 2.62, 30.02], [-1.5, 2.62, 29.65], [-13.93, 0.09, 27.98], [-3.22, 0.09, 27.99], [-13.97, 2.62, 27.98], [-1.36, 2.62, 26.17], [-12.17, 2.62, 26.17], [-3.13, 0.08, 24.33], [-14.04, 0.08, 24.35], [-3.18, 2.62, 24.34], [-12.36, 2.62, 22.72], [-1.52, 2.61, 22.24], [-14.12, 0.07, 20.63], [-3.27, 0.06, 20.52], [-13.89, 2.61, 20.95], [-12.0, 2.5, 19.32], [-8.14, 2.63, 33.07], [-10.52, 0.09, 31.77], [-6.87, 0.09, 31.52], [-10.14, 2.63, 31.66], [-5.07, 2.62, 30.02], [-8.71, 2.62, 29.65], [-6.73, 0.09, 27.98], [-10.42, 0.09, 27.99], [-6.77, 2.62, 27.98], [-8.57, 2.62, 26.17], [-4.97, 2.62, 26.17], [-10.34, 0.08, 24.34], [-6.83, 0.08, 24.4], [-10.4, 2.62, 24.37], [-5.16, 2.62, 22.75], [-8.75, 2.6, 22.32], [-7.01, 0.06, 20.72], [-10.37, 0.02, 20.53], [-6.75, 2.61, 21.04], [-5.06, 2.51, 19.33]], "largest_force_eV_per_A": 0.039}, "notes_on_the_results": {"warnings": ["Sr₃SnO has few states at its Fermi level, which its faces, strain or doping can therefore move, and it's calculated without spin–orbit coupling. On this k-mesh its slab shows a gap of 0.14 eV, within which that level is unsure, and the standard errors allow half of it."]}, "run_times": ["structure search with the learned potential PET-MAD and D3 (120 atoms): 196 s on 16 vCPUs (AMD EPYC).", "r²SCAN+rVV10 relaxation of a slab in our DFT code, 2 runs (80 to 120 atoms): 111 to 510 s each on 16 vCPUs (AMD EPYC).", "r²SCAN+rVV10 single point of a slab in our DFT code (120 atoms): 313 s on 60 vCPUs (AMD EPYC).", "r²SCAN+rVV10 single point of a slab in our DFT code (80 atoms): 167 s on 16 vCPUs (AMD EPYC).", "r²SCAN+rVV10 relaxation of a slab in our DFT code (40 atoms): 161 s on 16 vCPUs (AMD EPYC).", "r²SCAN+rVV10 single point of a slab in our DFT code (40 atoms): 235 s on 16 vCPUs (AMD EPYC)."]}